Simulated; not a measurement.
{"fragment": "SiI3CH3", "formula": "SiCH3I3", "face": "tetragonal WSi₂(112)", "about": "Part of a network of reactions for the thermal atomic layer deposition of WSi2 on itself. The slab was cut from the crystal at rev-vdW-DF2's lattice (a = 3.226, c = 7.858 Å), and is 8.4 Å thick, with its lowest 57% of atoms held and Si outermost. In rev-vdW-DF2 it had the lowest surface energy of 19 endings of 9 low-index faces that aren't polar, each in its smallest cell, at chemical potentials midway between those of the film's equilibria with its two neighbouring solids. In rev-vdW-DF2's tests of this slab with Cl, CO and an adatom, a finer k-mesh than the energies' moved an energy of adsorption by up to 0.005 eV (0.3%), a wider cell (where the site was the same) by 0.04 eV (2.4%), and more held layers by 0.09 eV (5.5%), where the percentages are of those energies' mean size. Its outer atoms shift off their symmetric places, in patterns that lie within 0.02 eV a cell of one another. The film is taken to be this form of the crystal, though it may grow in another, or be amorphous.", "method": "Plane-wave PAW DFT. rev-vdW-DF2 made the structures and vibrations, from starts that learned potentials proposed, and r²SCAN+rVV10, optB88-vdW and RPBE are single points on those structures. optB88-vdW is close kin to rev-vdW-DF2, so their agreement shows little, and RPBE has no dispersion, so it binds large fragments too weakly. A star marks what is adsorbed. Each fragment is alone in its cell on a clean face, where a film that grows is crowded and rough. Energies are electronic, with no zero-point energy unless they say so. The slab is W24Si60, with its lowest 48 atoms held, in a cell of 1.24 nm² by 27.5 Å, with a dipole correction. Its k-mesh is 2×2 shifted for structures and 3×3 for energies, which are extrapolated from a Gaussian smearing of 0.2 eV. Each energy had a search for lower electronic states. rev-vdW-DF2's also tested for a magnet, and the other methods have spin only where it found one. Free molecules and solids were relaxed in rev-vdW-DF2 too, in cells and meshes of their own, and each method has one cutoff for them and the slab. Atoms count as bonded within 1.22 times the sum of their covalent radii plus 0.1 Å, and hollows of different stacking aren't told apart. Wavenumbers are with the slab held still, so by the reduced mass the stretch of a bond to one of its atoms is too low, by up to about half where that atom is much the lighter.", "search": "The learned potential PET-MAD relaxed 112 starts, which were made by bringing the free molecule down onto the face, so a form that lies behind a barrier isn't among them. It then tried 96 changes to the lowest. Another learned potential relaxed 144 more starts. DFT relaxed 5 of the proposed structures.", "known_errors": ["Against 9 binding energies of H, O and small molecules on Ru, Rh and Ir, derived from measurements, the mean absolute error was 0.33 eV (29% of the mean size) in rev-vdW-DF2, 0.49 (43%) in r²SCAN+rVV10, 0.33 (29%) in optB88-vdW and 0.29 (25%) in RPBE. In rev-vdW-DF2, all of them were too strong. RPBE's error is mostly that of NH₃ and two alkanes, which it binds too weakly or not at all. In rev-vdW-DF2, 7 differences between them of over 0.2 eV (0.61 on average) were 25% off, and 100% had the right sign. So rev-vdW-DF2 missed our pass mark (0.2 eV and 25%, with differences under 50% off and 85% right in sign). Trends between faces are barely tested. No measured case had a halogen, a precursor or a large ligand, or was on Mo or a compound.", "A random 75 early fragments were searched again, about three times as hard and from another seed. In rev-vdW-DF2 that found a state over 0.1 eV lower (3% of a mean formation energy) in 6 of them, by at most 0.8 eV. The larger ones among them had had about 50 to 65 starts on PET-MAD, where later ones have 112."], "adsorption_energy_eV": {"reaction": "SiI3CH3(g) → SiI3CH3*", "rev-vdW-DF2": -0.78, "r²SCAN+rVV10": -0.8, "optB88-vdW": -0.89, "RPBE": 0.32, "range": "1.21 eV, 173% of their mean size (0.11 eV without RPBE)", "signs": "differ, but only by RPBE's"}, "formation_energy_eV": {"reaction": "CH4(g) + SiH4(g) + 3 HI(g) → SiI3CH3* + 4 H2(g)", "rev-vdW-DF2": -2.73, "r²SCAN+rVV10": -2.83, "optB88-vdW": -2.9, "RPBE": -1.27, "range": "1.63 eV, 67% of their mean size (0.17 eV without RPBE)", "signs": "agree"}, "desorption": {"about": "Whole, by detailed balance with an ideal gas, assuming that every collision sticks with no barrier, on 15 sites a nm². It may react sooner. The adsorbate's atoms vibrate harmonically on a rigid slab, with imaginary modes and those under 50 cm⁻¹ raised to that, which understates the entropy of what is loosely bound.", "°C": [200, 300, 400], "rev-vdW-DF2_zero_point_change_on_adsorbing_eV": 0.01, "free_energy_of_adsorption_at_10_Pa_eV": {"rev-vdW-DF2": [0.57, 0.84, 1.1], "r²SCAN+rVV10": [0.55, 0.82, 1.09], "optB88-vdW": [0.46, 0.73, 1.0]}, "log10_rate_constant_per_s": {"rev-vdW-DF2": [9.7, 10.9, 11.8], "r²SCAN+rVV10": [9.5, 10.8, 11.6], "optB88-vdW": [8.5, 10.0, 11.0], "range": [1.2, 0.9, 0.8]}, "unbound_at_this_structure_or_too_weakly_bound_for_a_rate_in": ["RPBE"]}, "in_rev-vdW-DF2": {"bonded": "no bond to the slab", "bonds_to_the_slab_Å": "none, and the nearest contact is 3.21 Å", "own_bonds_Å": {"C1–H2": 1.1, "C1–H3": 1.1, "C1–H4": 1.1, "C1–Si5": 1.87, "Si5–I6": 2.47, "Si5–I7": 2.47, "Si5–I8": 2.5}, "bader_charge_e": 0.03, "bader_charges_e": {"C1": -0.72, "H2": 0.04, "H3": 0.04, "H4": 0.04, "Si5": 1.94, "I6": -0.44, "I7": -0.44, "I8": -0.42}, "work_function_eV": {"clean": 4.63, "with_it": 3.87}, "largest_move_of_a_slab_atom_Å": 0.07, "wavenumbers_cm-1": "12 13 15 28 29 35 68 69 106 147 150 177 224 343 366 696 773 779 1229 1394 1394 2950 3036 3040", "poses_and_their_eV_above_it_on_the_structures_mesh": [["no bond to the slab", 0.0], ["no bond to the slab", 0.03], ["I to 1 Si", 0.06]], "structure_Å": "C1 0.00 0.00 5.66; H2 0.99 -0.27 6.06; H3 -0.31 0.98 6.06; H4 -0.73 -0.76 5.96; Si5 0.07 0.07 3.79; I6 -2.11 0.74 2.86; I7 0.84 -2.09 2.88; I8 1.75 1.80 3.13"}, "run_times": ["a search for a fragment's poses with the learned potential PET-MAD (92 atoms): 526 s on 16 vCPUs (AMD EPYC).", "relaxations with a learned potential, and not DFT (92 atoms): 14 s on one shared H100.", "rev-vdW-DF2 relaxation of a slab, 6 runs (84 to 92 atoms): 26 to 267 s each on 16 vCPUs (AMD EPYC, Intel Xeon).", "rev-vdW-DF2 single point on a slab, with a search for lower electronic states, 3 runs (84 to 92 atoms): 15 to 675 s each on 16 vCPUs (AMD EPYC, Intel Xeon).", "r²SCAN+rVV10 single point on a slab, with a search for lower electronic states, 2 runs (84 to 92 atoms): 90 to 203 s each on 16 vCPUs (AMD EPYC, Intel Xeon).", "optB88-vdW single point on a slab, with a search for lower electronic states, 2 runs (84 to 92 atoms): 30 to 62 s each on 16 vCPUs (AMD EPYC).", "RPBE single point on a slab, with a search for lower electronic states, 2 runs (84 to 92 atoms): 31 to 39 s each on 16 vCPUs (AMD EPYC, Intel Xeon).", "rev-vdW-DF2 force constants of an adsorbate by finite differences in the DFT code, 2 runs (92 atoms): 482 to 544 s each on 16 vCPUs (AMD EPYC)."]}